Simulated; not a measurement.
{"formula": "Na3Sr2WO6", "space_group": "C2/m", "property": "magnetic ground state among collinear orders", "method": {"name": "r²SCAN+U (U = 3 eV on W)", "program": "dft", "known_error": "On oxides and halides with a U in our tests, it told rightly whether a magnet has a net moment or is an antiferromagnet in 158 of 184, missed measured ordered moments by 0.3 μB on average, and gave an order to 10 of 11 that really have none. Its competing phases and elements may have used any of our builds. Put on one zero, their energies agreed within 0.13 meV per atom in nine of ten, but about one magnetic run in fifty ended in another state."}, "notes": ["The moments are spins alone, and a site's is that within a sphere whose radius is about 0.4 of its atom's shortest bond. That holds only a third to three quarters of a 4d or 5d ion's spin.", "A label such as O2 counts that element's sites, in the structure's order.", "The values with spin–orbit coupling rest on a further run, with no atom moved and the spins started along c. All the others leave it out.", "The gap in r²SCAN+U may be too narrow, but a U on Mo or W can also open a gap in a crystal that is really a metal.", "The magnetic orders were compared without spin–orbit coupling, which is strong on W, and can change which is lowest.", "A U can give moments to a compound with one d electron that really has none, as it does the metal SrVO₃, and VO₂, whose ions really pair."], "caution": "Some of these results are doubtful; see the notes after them.", "values": {"magnetic_order": "antiferromagnetic", "kind_of_order_is_decided_in_this_method": true, "net_moment_μB_per_formula_unit": 0.0, "site_moments_μB": {"W": [0.44, -0.44], "O2": [0.03, -0.03]}, "with_spin_orbit": {"sizes_of_spin_moments_μB": {"W": 0.42}}, "without_it_on_the_same_k_points": {"sizes_of_spin_moments_μB": {"W": 0.44}}, "list_of_orders": [{"order": "the ground state's order (spins opposed in all of the W–W pairs at 5.78 Å, none at 5.99 Å and all at 6.76 Å)", "energy_meV_per_magnetic_atom": -1.9}, {"order": "spins opposed in none of the W–W pairs at 5.78 Å, 2/3 at 5.99 Å and all at 6.76 Å", "energy_meV_per_magnetic_atom": -1.9}, {"order": "spins opposed in all of the W–W pairs at 5.78 Å, 2/3 at 5.99 Å and all at 6.76 Å", "energy_meV_per_magnetic_atom": -1.8}, {"order": "spins opposed in none of the W–W pairs at 5.78 Å, 2/3 at 5.99 Å and none at 6.76 Å", "energy_meV_per_magnetic_atom": -0.2}, {"order": "parallel spins", "energy_meV_per_magnetic_atom": 0}]}, "structure": {"cell": {"a": 5.986, "b": 10.38, "c": 5.785, "beta": 109.94}, "sites": [["Na", "2a", 0, 0, 0], ["Na", "4g", 0, 0.3464, 0], ["Sr", "4h", 0, 0.1705, 0.5], ["W", "2d", 0, 0.5, 0.5], ["O", "4i", 0.2982, 0, 0.6993], ["O", "8j", 0.2145, 0.3604, 0.7216]], "relaxed_in": "r²SCAN+U (U = 3 eV on W)", "starting_structure": "a calculated one from the Alexandria database"}, "ground_state": {"method": "r²SCAN+U", "program": "dft", "energy_above_hull_meV_per_atom": 69}, "notes_on_the_results": {"notes": ["By their coarse meshes of k-points, the list's energies can be several meV off.", "The lowest calculated mixture of competing phases rests on the fitted energy of W, with which that metal's compounds are usually off by 0.1 eV for each of its atoms, and seldom by over 0.3. Alloys and other metal-rich compounds of W are left out in r²SCAN+U, and one of them might lower the mixture.", "Spins are opposed in all of the W–W pairs at 5.78 Å and in none at 5.99 Å. The spins form alternating (001) layers, 5.4 Å apart.", "This is the lowest state found from seven collinear starts. The list's distances and energies, per W, are from rougher runs with fewer k-points, on the structure relaxed from parallel spins. With the full k-points, and relaxed only where that promised a gain, this state lies 1.9 meV per W below parallel spins. Relaxing this order promised next to no gain, so its structure is the one to which the parallel start relaxed. The list leaves out further states, from −0.1 up.", "The electrons with a U may settle in several states, and this is the lowest that a search found in this cell."]}}